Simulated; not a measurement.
{"formula": "Ra3Ti2O7", "space_group": "I4/mmm", "property": "electric field gradients and quadrupole couplings", "method": {"name": "r²SCAN", "program": "dft", "known_error": "In our tests on 74 crystals, 83 quadrupole couplings of various elements lay typically 10% from the measured ones, and within 25% four times in five, though small ones can be far off."}, "notes": ["The gradients are for atoms at rest. Vzz is the tensor's principal value of largest size. A coupling is the size of eQVzz/h, for the isotope's tabulated quadrupole moment Q (Stone, IAEA, INDC(NDS)-0833, 2021). A site's number counts its element's sites in the structure's order.", "We haven't compared a gradient at Ra1 and Ra2 with measurement, so the known error doesn't cover it.", "The values leave out spin–orbit coupling.", "The remaining notes are on the crystal's structure and ground state.", "Nearly all the compounds of Ra from which the hull is built are copies of like elements' compounds, so a missing competing phase is likelier than usual.", "The gap in r²SCAN is typically 20 to 30% too narrow, by our tests.", "With spin–orbit coupling a gap in r²SCAN is usually too narrow, so it needn't be nearer the real one than the gap without."], "values": {"sites": {"Ra1": {"Vzz_1e21_V_per_m2": 6.03, "asymmetry": 0.0}, "Ra2": {"Vzz_1e21_V_per_m2": 5.24, "asymmetry": 0.0}, "Ti": {"Vzz_1e21_V_per_m2": -3.48, "asymmetry": 0.0, "Vzz_axis": "along c (towards a neighbouring O)", "isotope": "49Ti", "quadrupole_coupling_size_MHz": 20.8, "highest_NQR_line_MHz": 4.45}, "O1": {"Vzz_1e21_V_per_m2": 2.66, "asymmetry": 0.0, "isotope": "17O", "quadrupole_coupling_size_MHz": 1.65, "highest_NQR_line_MHz": 0.494}, "O2": {"Vzz_1e21_V_per_m2": 1.01, "asymmetry": 0.0, "isotope": "17O", "quadrupole_coupling_size_MHz": 0.623, "highest_NQR_line_MHz": 0.187}, "O3": {"Vzz_1e21_V_per_m2": 3.34, "asymmetry": 0.45, "isotope": "17O", "quadrupole_coupling_size_MHz": 2.07, "highest_NQR_line_MHz": 0.599}}}, "structure": {"cell": {"a": 4.063, "c": 21.956}, "sites": [["Ra", "2a", 0, 0, 0], ["Ra", "4e", 0, 0, 0.1825], ["Ti", "4e", 0, 0, 0.4063], ["O", "2b", 0, 0, 0.5], ["O", "4e", 0, 0, 0.3189], ["O", "8g", 0, 0.5, 0.0938]], "relaxed_in": "r²SCAN", "starting_structure": "a guess, made by putting other elements into another crystal's structure, with its cell estimated from like compounds, by learned potentials and a fit to DFT's volumes"}, "ground_state": {"method": "r²SCAN", "program": "dft", "energy_above_hull_meV_per_atom": 38, "magnetic_order": "none"}, "notes_on_the_results": {"notes": ["The remaining notes are on the crystal's structure and ground state.", "Another structure of this formula, one built by analogy with a form of Ba₃Ti₂O₇, in space group Fmm2, lies 11 meV per atom below the crystal."]}, "run_times": {"this_property": ["r²SCAN single point with electric field gradients (12 atoms, 243 k-points): 21 s on 4 vCPUs (Intel Xeon)."]}}